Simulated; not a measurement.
{"formula": "In3AsSe3", "space_group": "Cm", "property": "point defect", "of": {"defect": "O on Se's site", "site": ["Se", "2a", 0.9121, 0, 0.2988]}, "method": {"name": "r²SCAN+rVV10 supercell at one k-point, searched from several starting structures in PBEsol, corrected for its size, and set against HSE06's band edges", "program": "VASP 6.6.1, with our DFT code for the band edges and the permittivity, and pydefect 0.10.1 for the correction", "known_error": "This sort of defect wasn't checked systematically, but donors' levels deeper than 0.1 eV were 0.4 eV from measured ones on average, and anion vacancies' 0.6 eV; formation energies were 0.5 eV off for Schottky and Frenkel pairs, nearly all in halides, and a like calculation of neutral oxygen vacancies was 0.8 eV off."}, "notes": ["An electron that might trap itself beside it wasn't sought. Only the nearest neighbours are listed, so longer bonds may be left out."], "caution": "Some of these results are doubtful; see the notes after them.", "structure": {"cell": {"a": 13.842, "b": 4.151, "c": 7.222, "beta": 100.05}, "sites": [["In", "2a", 0, 0, 0], ["In", "2a", 0.2285, 0, 0.7639], ["In", "2a", 0.488, 0, 0.4961], ["As", "2a", 0.4215, 0, 0.8107], ["Se", "2a", 0.1847, 0, 0.0887], ["Se", "2a", 0.6791, 0, 0.5337], ["Se", "2a", 0.9121, 0, 0.2988]], "relaxed_in": "r²SCAN+rVV10", "starting_structure": "a calculated one from the Materials Project"}, "values": {"stable_charges": null, "transition_levels": null, "formation_energy_with_fermi_level_at_valence_band_top_eV": null, "formation_energy_with_fermi_level_in_mid_gap_eV": null}, "ground_state": {"method": "r²SCAN+rVV10", "program": "our DFT code", "energy_above_hull_meV_per_atom": 18, "magnetic_order": "none"}, "notes_on_the_results": {"notes": ["Charges from +2 to −2 were calculated, in a supercell of 56 atoms whose images lie 11.0 Å apart. There, at one mean-value k-point, away from Γ, VASP relaxed 18 defect structures with PBEsol, and then, with r²SCAN+rVV10, the best at each charge that the defect held. A relaxation stops, often at its first step in the second functional, once it is predicted to gain under 4 meV more in the first or 8 meV in the second, and that gain is counted. One that runs out of steps may have up to 50 meV left. The size correction (after Kumagai and Oba) uses a static permittivity of 10.1 to 16.7 by axis, from our DFT code's perturbation theory with r²SCAN. That functional gives this crystal a direct gap of only 0.50 eV, so the permittivity is a rough one, from a coarse k-mesh that avoids the points of high symmetry. Of three sites it is on the one that is lowest at a charge of 0, by 0.06 and 0.06 eV in PBEsol. Its other charges were started only there, and on another site its levels may differ.", "The band edges are HSE06's, by our DFT code, 0.9 eV apart. Aligned by the mean electrostatic potential, HSE06's valence-band top lies 0.29 eV below r²SCAN+rVV10's, and its conduction-band bottom 0.18 eV above r²SCAN+rVV10's, whose gap is 0.43 eV with the supercell's settings. Unless it is said below, a deep level stays put while those edges move, so its depth changes by that edge's shift.", "The defect's levels aren't settled, since at a charge of +2 the whole cell rearranged. Started from the same rearrangement, the perfect supercell gains nothing that matters in PBEsol, so the rearrangement is the defect's own, and reaches too far for this cell.", "The study goes on without counting those runs of the defect, so none of the numbers below is settled. That leaves no calculated state at a charge of +2, though one there may be stable. It may lie far lower, so any formation energy below may be far too high, and any charge beyond those that were calculated is a guess. As the Fermi level rises through the gap, the defect's charge goes from +1 to 0. (+1/0) lies 0.24 eV above the valence-band top and 0.67 eV below the conduction-band bottom: its hole traps itself on a pair of Se that were 4.11 Å apart. That comes from the closed shell's own orbital, counted from the band edge, which avoids the self-interaction that spreads such a carrier. This level moves with that edge, so HSE06's shift is no part of its depth. This study doesn't try the perfect crystal, which may trap a hole as deeply by itself.", "At a charge of 0, it has 3 In at 2.16 to 2.19 Å, where Se had 3 In at 2.63 to 2.66 Å, and lies 0.8 Å off the site. At a charge of +1 the defect has the trapped hole. It is shared by two Se, which close from 4.11 to 3.61 Å and hold 46% and 19% of its orbital.", "Formation energy, not settled: 1.09 eV with the Fermi level in mid-gap (0.85 eV at the valence-band top and 1.09 eV at the conduction-band bottom), under the conditions of growth that favour the defect most, with chemical potentials, counted from the elements at 0 K, of −2.70 eV for O and −0.64 eV for Se, in equilibrium with solid In₂Se₃ (structure by analogy) and solid In₂O₃ from the Materials Project. These energies put the crystal 18 meV per atom above its competing phases of other formulas, which is within the functional's error, so it is taken as level with them, which narrows the chemical potentials' range or fixes them.", "At a charge of +1 the defect can capture an electron from the conduction-band bottom, which frees 0.67 eV. Its luminescence isn't settled, since its levels aren't, so these numbers are only for information. The atoms then move, by 7.6 amu^½ Å in mass-weighted distance, and give 0.42 eV to phonons, so the emission peaks at 0.24 eV. Of that relaxation, 0.09 eV is the correction for the cell's size, mostly for the ions' polarisation beyond it. The motion and its forces are only those within the cell. By the forces that set off that motion, the phonons' mean energy is 15 meV, and so the Huang–Rhys factor is 28. That makes the band 0.19 eV wide at half its height in the cold, and 0.35 eV at 300 K. The two states' parabolas cross 0.03 eV up, which is the classical barrier to capture without light. Any error in HSE06's gap passes into these energies.", "At a charge of +2 at least one starting structure didn't settle, or rearranged the whole cell, and is left out.", "These further numbers aren't settled. A state at a charge of +2 isn't counted, since the whole cell rearranged. If it is counted, then by r²SCAN+rVV10's own states, at +2, 0, −1 and −2, without the trapped one, (+2/0) lies 0.06 eV above the valence-band top.", "The remaining notes are on the crystal's structure and ground state.", "In r²SCAN+rVV10, a gap as narrow as this crystal's is often half the real one, or less."]}, "run_times": {"this_property": ["Our DFT code, r²SCAN single point, 2 runs (7 atoms): 6 s (48 k-points) and 22 s (200 k-points) on 4 vCPUs (Intel Xeon).", "Our DFT code, r²SCAN single point with band energies, 3 runs (7 atoms): from 18 s (120 k-points, bands at 16 k-points) to 27 s (120 k-points, bands at 194 k-points) on 4 vCPUs, summing to 69 s.", "Our DFT code, HSE06 single point with band energies (7 atoms, 80 k-points, bands at 1 k-point): 2.5 min on 16 vCPUs (AMD EPYC).", "Our DFT code, r²SCAN DFPT permittivity and Born charges with their ground state (7 atoms, 48 k-points): 6.0 min on 4 vCPUs (Intel Xeon Platinum 8488C).", "Our DFT code, r²SCAN DFPT Γ-point phonons with their ground state (7 atoms, 48 k-points): 37 min on 4 vCPUs (Intel Xeon).", "pydefect, finite-size charge corrections, 30 runs: 2 to 4 s each on 4 vCPUs (AMD EPYC), summing to 77 s.", "Its runs, timed or not, include those on the perfect crystal, and any on an element, but not those behind its hull of competing phases."]}}